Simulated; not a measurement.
{"formula": "SrLaCuSe3", "space_group": "Cmcm", "property": "infrared spectrum", "method": {"name": "r²SCAN+rVV10, from the harmonic vibrations at Γ and the Born charges, with the response to a field in r²SCAN", "program": "dft", "known_error": "In our tests of r²SCAN on 200 measured infrared and Raman lines of 41 crystals, half of the frequencies were within 1.6% and nine in ten within 7%, soft ones worst, but no intensity was compared with a measurement."}, "notes": ["By symmetry, the optical modes are 5Ag + 4B1g + B2g + 5B3g, seen in Raman spectra alone; 6B1u + 6B2u + 4B3u, seen in infrared spectra alone; and 2Au, seen in neither.", "Only a few kinds of bond are examined in naming a mode's motion, so it may also stretch others.", "The lines are at their harmonic, transverse frequencies. Stability away from Γ wasn't calculated. Intensities are areas, averaged over directions and for a mole of the formula as it's written. A relative one has the largest as 100, and is null where symmetry forbids the line. Brackets give the direction of the field that is absorbed. Only the main shares of the kinetic energy are given.", "The remaining notes are on the crystal's structure and ground state.", "r²SCAN+rVV10 puts Cu's and Ag's filled d levels too high, so such a compound's gap is typically 0.6 to 1.1 eV too narrow, and can close."], "caution": "The crystal's structure or ground state is in some doubt; see the notes after the results.", "structure": {"cell": {"a": 4.183, "b": 13.425, "c": 11.145}, "sites": [["Sr", "4c", 0, 0.2503, 0.25], ["La", "4a", 0, 0, 0], ["Cu", "4c", 0, 0.5297, 0.25], ["Se", "4c", 0, 0.9225, 0.25], ["Se", "8f", 0, 0.3558, 0.5788]], "relaxed_in": "r²SCAN+rVV10", "starting_structure": "a calculated one from the Open Quantum Materials Database"}, "values": {"infrared_active_lines": 16, "strongest_line_cm-1": 147, "its_intensity_km_per_mol": 426, "total_intensity_km_per_mol": 1247, "highest_polar_longitudinal_frequency_cm-1": 214, "lines": [{"frequency_cm-1": 46, "symmetry": "B1u (∥ c)", "relative_intensity": 2, "raman_active": false, "kinetic_energy": "La 41%, Se 33%, Sr 24%"}, {"frequency_cm-1": 59, "symmetry": "Au", "relative_intensity": null, "raman_active": false, "kinetic_energy": "La 62%, Se 38%"}, {"frequency_cm-1": 59, "symmetry": "B1g", "relative_intensity": null, "raman_active": true, "kinetic_energy": "Cu 50%, Se 31%, Sr 19%"}, {"frequency_cm-1": 60, "symmetry": "B3g", "relative_intensity": null, "raman_active": true, "kinetic_energy": "Sr 51%, Se 38%"}, {"frequency_cm-1": 67, "symmetry": "Ag", "relative_intensity": null, "raman_active": true, "kinetic_energy": "Se 42%, Cu 39%, Sr 19%"}, {"frequency_cm-1": 73, "symmetry": "B3u (∥ a)", "relative_intensity": 0, "raman_active": false, "kinetic_energy": "Cu 65%, La 19%, Se 17%"}, {"frequency_cm-1": 85, "symmetry": "B2u (∥ b)", "relative_intensity": 8, "raman_active": false, "kinetic_energy": "Cu 38%, Se 35%, La 20%"}, {"frequency_cm-1": 86, "symmetry": "B1u (∥ c)", "relative_intensity": 16, "raman_active": false, "kinetic_energy": "Se 39%, Cu 29%, La 24%"}, {"frequency_cm-1": 91, "symmetry": "B1g", "relative_intensity": null, "raman_active": true, "kinetic_energy": "Sr 49%, Cu 38%"}, {"frequency_cm-1": 96, "symmetry": "B3g", "relative_intensity": null, "raman_active": true, "kinetic_energy": "Cu 46%, Sr 31%, Se 23%"}, {"frequency_cm-1": 101, "symmetry": "B3u (∥ a)", "relative_intensity": 0, "raman_active": false, "kinetic_energy": "Sr 59%, La 27%"}, {"frequency_cm-1": 104, "symmetry": "B1u (∥ c)", "relative_intensity": 5, "raman_active": false, "kinetic_energy": "Sr 51%, La 28%, Se 21%"}, {"frequency_cm-1": 108, "symmetry": "Ag", "relative_intensity": null, "raman_active": true, "kinetic_energy": "Sr 67%, Se 18%"}, {"frequency_cm-1": 120, "symmetry": "B2u (∥ b)", "relative_intensity": 19, "raman_active": false, "kinetic_energy": "Sr 54%, Se 28%, La 18%"}, {"frequency_cm-1": 125, "symmetry": "B2u (∥ b)", "relative_intensity": 4, "raman_active": false, "kinetic_energy": "La 60%, Se 15%"}, {"frequency_cm-1": 133, "symmetry": "B2g", "relative_intensity": null, "raman_active": true, "kinetic_energy": "Se 100%"}, {"frequency_cm-1": 135, "symmetry": "B1g", "relative_intensity": null, "raman_active": true, "kinetic_energy": "Se 80%", "motion": "stretches Cu–Se"}, {"frequency_cm-1": 136, "symmetry": "B3u (∥ a)", "relative_intensity": 7, "raman_active": false, "kinetic_energy": "Se 79%", "motion": "stretches Cu–Se"}, {"frequency_cm-1": 139, "symmetry": "Au", "relative_intensity": null, "raman_active": false, "kinetic_energy": "Se 62%, La 38%"}, {"frequency_cm-1": 143, "symmetry": "B1g", "relative_intensity": null, "raman_active": true, "kinetic_energy": "Se 77%, Sr 23%"}, {"frequency_cm-1": 147, "symmetry": "B3u (∥ a)", "relative_intensity": 100, "raman_active": false, "kinetic_energy": "Se 56%, La 28%, Sr 16%"}, {"frequency_cm-1": 151, "symmetry": "B3g", "relative_intensity": null, "raman_active": true, "kinetic_energy": "Se 87%"}, {"frequency_cm-1": 151, "symmetry": "B1u (∥ c)", "relative_intensity": 51, "raman_active": false, "kinetic_energy": "Se 46%, La 28%, Cu 25%"}, {"frequency_cm-1": 154, "symmetry": "Ag", "relative_intensity": null, "raman_active": true, "kinetic_energy": "Se 74%, Cu 15%"}, {"frequency_cm-1": 159, "symmetry": "B2u (∥ b)", "relative_intensity": 23, "raman_active": false, "kinetic_energy": "Se 80%"}, {"frequency_cm-1": 165, "symmetry": "Ag", "relative_intensity": null, "raman_active": true, "kinetic_energy": "Se 89%"}, {"frequency_cm-1": 173, "symmetry": "B1u (∥ c)", "relative_intensity": 21, "raman_active": false, "kinetic_energy": "Se 63%, La 32%"}, {"frequency_cm-1": 177, "symmetry": "B1u (∥ c)", "relative_intensity": 14, "raman_active": false, "kinetic_energy": "Se 52%, Cu 27%, La 21%", "motion": "stretches Cu–Se"}, {"frequency_cm-1": 178, "symmetry": "Ag", "relative_intensity": null, "raman_active": true, "kinetic_energy": "Se 77%, Cu 22%", "motion": "stretches Cu–Se"}, {"frequency_cm-1": 178, "symmetry": "B2u (∥ b)", "relative_intensity": 14, "raman_active": false, "kinetic_energy": "Se 44%, Cu 33%, La 19%", "motion": "stretches Cu–Se"}, {"frequency_cm-1": 180, "symmetry": "B3g", "relative_intensity": null, "raman_active": true, "kinetic_energy": "Se 62%, Cu 37%", "motion": "stretches Cu–Se"}, {"frequency_cm-1": 182, "symmetry": "B3g", "relative_intensity": null, "raman_active": true, "kinetic_energy": "Se 90%"}, {"frequency_cm-1": 191, "symmetry": "B2u (∥ b)", "relative_intensity": 9, "raman_active": false, "kinetic_energy": "Se 52%, La 45%"}]}, "ground_state": {"method": "r²SCAN+rVV10", "program": "dft", "energy_above_hull_meV_per_atom": 21, "magnetic_order": "none"}, "notes_on_the_results": {"notes": ["The Born charges, as means over directions and each element's atoms, are 2.76 for Sr, 3.86 for La, 0.44 for Cu and −2.36 for Se. A line's dipole needn't follow from the mean Born charges, since their principal values run from 2.41 to 4.86 for La and from −3.03 to −1.72 for Se.", "The remaining notes are on the crystal's structure and ground state.", "The crystal lies 21 meV per atom above another structure of this formula, one built by analogy with a form of SrLaCuS₃, in space group Pnma."]}, "run_times": {"this_property": ["r²SCAN+rVV10 finite-difference Γ-point phonons with their ground state (12 atoms, 81 k-points): 2.1 min on 16 vCPUs (AMD EPYC).", "r²SCAN DFPT permittivity and Born charges with their ground state (12 atoms, 81 k-points, further k-points of its own for the field's response): 65 s on 16 vCPUs (AMD EPYC).", "Together these used 51 vCPU-minutes."]}}